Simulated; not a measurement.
{"formula": "K6MgO4", "space_group": "P6_3mc", "property": "band gap", "method": {"name": "HSE06, without phonons or spin–orbit coupling, but for the values that name the coupling", "program": "dft", "known_error": "In our tests on 150 semiconductors to which it gave 1 to 4 eV, HSE06 missed the measured gap by 0.3 eV on average, and was up to about 1 eV too narrow in ionic ones."}, "structure": {"cell": {"a": 8.451, "c": 6.571}, "sites": [["K", "6c", 0.1444, 0.8556, 0], ["K", "6c", 0.4645, 0.5355, 0.322], ["Mg", "2b", "1/3", "2/3", 0.717], ["O", "2b", "1/3", "2/3", 0.0219], ["O", "6c", 0.2016, 0.7984, 0.6172]], "relaxed_in": "r²SCAN", "starting_structure": "a calculated one from the Materials Project"}, "values": {"band_gap_eV": 3.14, "gap_type": "direct", "valence_top_at": "Γ", "conduction_bottom_at": "Γ", "least_direct_gap_eV": 3.14, "band_gap_with_spin_orbit_eV": 3.14}, "ground_state": {"method": "r²SCAN", "program": "dft", "energy_above_hull_meV_per_atom": 0, "band_gap_eV": 2.24, "magnetic_order": "none"}, "notes_on_the_results": {"notes": ["Spin–orbit coupling doesn't change the gap in r²SCAN on this structure, and so is taken not to change HSE06's."]}, "run_times": {"this_property": ["HSE06 single point with band energies (22 atoms, 36 k-points, bands at 2 k-points): 93 s on 16 vCPUs (Intel Xeon).", "r²SCAN+SOC single point with band energies (22 atoms, 36 k-points, with a search for the band edges over many further k-points): 82 s on 16 vCPUs (AMD EPYC).", "Together these used 47 vCPU-minutes.", "Of these, the runs added for a study of the band edges with spin–orbit coupling (methods run: r²SCAN+SOC) used 22 vCPU-minutes.", "A calculation may also rest on runs that weren't added for it."]}}